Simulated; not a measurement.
{"formula": "Y5MgAu6", "space_group": "Immm", "property": "electric field gradients and quadrupole couplings", "method": {"name": "r²SCAN", "program": "dft", "known_error": "These runs use's own PAW data, which differ from the ground state's."}, "notes": ["The gradients are for atoms at rest. Vzz is the tensor's principal value of largest size. A coupling is the size of eQVzz/h, for the isotope's tabulated quadrupole moment Q (Stone, IAEA, INDC(NDS)-0833, 2021). A site's number counts its element's sites in the structure's order.", "Spin–orbit coupling is left out, which can move the gradients at and beside Au. In our tests it moved some heavy elements' by next to nothing, and Bi's in Bi₂Se₃ by over half."], "caution": "Some of these results are doubtful; see the notes after them.", "structure": {"cell": {"a": 5.02, "b": 7.097, "c": 15.032}, "sites": [["Y", "2a", 0, 0, 0], ["Y", "4i", 0, 0, 0.3403], ["Y", "4j", 0.5, 0, 0.1704], ["Mg", "2d", 0.5, 0, 0.5], ["Au", "4h", 0, 0.2594, 0.5], ["Au", "8l", 0, 0.2499, 0.1662]], "relaxed_in": "r²SCAN", "starting_structure": "a calculated one from the Alexandria database"}, "values": {"sites": {"Y1": {"Vzz_1e21_V_per_m2": -1.53, "asymmetry": 0.54}, "Y2": {"Vzz_1e21_V_per_m2": null}, "Y3": {"Vzz_1e21_V_per_m2": null}, "Mg": {"Vzz_1e21_V_per_m2": 0.06, "asymmetry": 0.41, "isotope": "25Mg", "quadrupole_coupling_size_MHz": 0.266, "highest_NQR_line_MHz": 0.078}, "Au1": {"Vzz_1e21_V_per_m2": 1.58, "asymmetry": 0.91, "Vzz_axis": "along b", "isotope": "197Au", "quadrupole_coupling_size_MHz": 20.9, "highest_NQR_line_MHz": 11.8}, "Au2": {"Vzz_1e21_V_per_m2": -2.73, "asymmetry": 0.53, "Vzz_axis": "at 90° to its shortest bond (to Y)", "isotope": "197Au", "quadrupole_coupling_size_MHz": 36.1, "highest_NQR_line_MHz": 18.9}}}, "ground_state": {"method": "r²SCAN", "program": "dft", "energy_above_hull_meV_per_atom": 45, "magnetic_order": "none"}, "notes_on_the_results": {"notes": ["In 10²¹ V/m², Vzz comes out as +0.21 (asymmetry 0.51) at Y2 and +0.53 (asymmetry 0.78) at Y3. That isn't given as a value, since it changes much with the k-points.", "At Au1, a coarser mesh of k-points changes the gradient by 11%.", "At Au2, a coarser mesh of k-points changes the gradient by 21%.", "By Löwdin's projections in the DFT code, Au1's d orbitals hold 9.63 electrons, and dxy + dx²−y² − (dxz + dyz)/2 − dz² is 0.00, with z along the axis of Vzz; Au2's d orbitals hold 9.62 electrons, and dxy + dx²−y² − (dxz + dyz)/2 − dz² is −0.02, with z along the axis of Vzz. These counts move charge from anions to cations, so they compare only between sites with like neighbours, and to about 0.03 electron. A positive imbalance makes Vzz more positive, but uneven p orbitals, which aren't counted, often outweigh it.", "The gradient at Au1 and Au2 is less sure than the known error says. Those of linear gold(I) were 11 to 38% too small, and those of square-planar gold(III) up to 1.9 mm/s off, most of all where the measured one is near zero.", "At Y1 and Mg, a coarser mesh of k-points may change the gradient by up to a quarter, or by 0.04 × 10²¹ V/m² where it is small.", "Where the asymmetry is near 1, Vzz's sign and axis say little."]}, "run_times": {"this_property": ["r²SCAN single point with electric field gradients (12 atoms, 648 k-points): 1.8 min on 4 vCPUs (Intel Xeon).", "r²SCAN single point with electric field gradients on a coarser k-mesh as a check (12 atoms, 320 k-points): 2.6 min on 4 vCPUs (Intel Xeon).", "r²SCAN single point (12 atoms, 320 k-points): 37 s on 4 vCPUs (AMD EPYC).", "Together these used 20 vCPU-minutes."]}}